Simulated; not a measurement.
{"formula": "ThH2Cl2", "space_group": "R-3m", "property": "spin–orbit splittings at the band edges", "method": {"name": "r²SCAN with spin–orbit coupling", "program": "dft", "known_error": "In our tests on 11 semiconductors with no atom heavier than tellurium, r²SCAN's split-off energies were typically 5% under the measured ones (in Carrier and Wei, arXiv:cond-mat/0403409), while its gaps are usually too narrow, and its spin splittings have had only one test against measurement (Sakano et al., arXiv:1205.3005)."}, "notes": ["The bands, and so the gap, were made self-consistent with spin–orbit coupling, with no atom moved.", "The crystal has an inversion, which with time reversal keeps every level twofold, so no band's spins are split.", "Coordinates of k are in the reciprocal axes of the conventional cell.", "The remaining notes are on the crystal's structure and ground state.", "The gap in r²SCAN+rVV10 is typically 20 to 30% too narrow, by our tests.", "With spin–orbit coupling a gap in r²SCAN+rVV10 is usually too narrow, so it needn't be nearer the real one than the gap without."], "values": {"r²SCAN_gap_without_the_coupling_eV": 3.39, "r²SCAN_gap_with_the_coupling_eV": 3.2, "valence_top_at": "zone-boundary point k = (0, 0.5, 1)", "conduction_bottom_at": "zone-boundary point k = (0, 0, 1.5)", "valence_spin_splitting_meV": 0, "valence_spin_splitting_coefficient_α_eV_Å": 0, "conduction_spin_splitting_meV": 0, "conduction_spin_splitting_coefficient_α_eV_Å": 0}, "structure": {"cell": {"a": 3.799, "c": 22.955}, "sites": [["Th", "3a", 0, 0, 0], ["H", "6c", 0, 0, 0.3122], ["Cl", "6c", 0, 0, 0.4223]], "relaxed_in": "r²SCAN+rVV10", "starting_structure": "a calculated one from the Alexandria database"}, "ground_state": {"method": "r²SCAN+rVV10", "program": "dft", "energy_above_hull_meV_per_atom": 19, "magnetic_order": "none"}, "notes_on_the_results": {"notes": ["Without the coupling, neither edge is a threefold level that lies clear of the other bands, so no split-off energy is given."]}, "run_times": {"this_property": ["r²SCAN single point, 2 runs (5 atoms): 4 s (100 k-points) and 8 s (400 k-points) on 4 vCPUs (Intel Xeon).", "r²SCAN single point with band energies, 3 runs (5 atoms, 100 k-points): from 5 s (bands at 19 k-points) to 7 s (bands at 80 k-points) on 4 vCPUs (Intel Xeon), summing to 18 s.", "r²SCAN+SOC single point with band energies (5 atoms, 100 k-points, with a search for the band edges over many further k-points): 8 s on 16 vCPUs (Intel Xeon).", "Together these used 4.1 vCPU-minutes."]}}